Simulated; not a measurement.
{"formula": "Rb2NpO2Br4", "space_group": "C2/m", "property": "relaxed structure and formation energy", "method": {"name": "r²SCAN+U (U = 1 eV on Np)", "program": "dft", "known_error": "On 18 oxides and halides of Np and Pu in our tests, each left out of the fit of its elements' energies, it missed measured formation enthalpies by 0.04 eV per atom on average, but, partly against estimated enthalpies, it put some halides 0.05 to 0.27 too low."}, "notes": ["A learned potential took the relaxation's first steps, and DFT finished it. No distortion of lower symmetry was looked for, except any that an order of spins or orbitals brings, so the crystal may be unstable against one.", "The values with spin–orbit coupling rest on a further run, with no atom moved and the spins started along c. All the others leave it out.", "The hull is built from a list of measured and predicted phases of these elements, in the same method. Most of those were relaxed by a learned potential and then loosely by DFT, which in a few left the potential's cell as it was.", "The energies of the metals with a U, and of O₂, F₂ and Cl₂, each have a shift that is fitted to measured formation enthalpies.", "In our tests on halides, partly against estimated enthalpies, the method favoured trivalent Np too much, by up to 0.25 eV per atom, which bears on the energy above the hull.", "The formation energy is relative to bcc Rb, Np's fitted energy, O₂'s fitted energy and solid Br₂.", "The moments on neptunium are the spins alone, without the orbital moment, which opposes the spin and is usually as large or larger. The real moments on neptunium, and their order, may be quite different, or they may vanish.", "Neptunium has no stable isotope, so this crystal is radioactive.", "Its gap is called direct or indirect in the zone of the magnetic cell, which is twice as large as the crystal's primitive cell and folds its bands.", "The formation energy isn't corrected for spin–orbit coupling.", "In our tests on NpO₂ and PuO₂, the gap in r²SCAN+U was 0.9 to 1.4 eV too narrow (against the measured gaps in McCleskey et al., J. Appl. Phys. 113, 013515, 2013).", "With spin–orbit coupling a gap in r²SCAN+U is usually too narrow, so it needn't be nearer the real one than the gap without.", "r²SCAN+U can choose the wrong magnetic order, or give one to a crystal that really has none."], "caution": "Some of these results are doubtful; see the notes after them.", "structure": {"cell": {"a": 12.138, "b": 7.912, "c": 5.956, "beta": 92.73}, "sites": [["Rb", "4i", 0.3497, 0, 0.244], ["Np", "2a", 0, 0, 0], ["O", "4i", 0.1088, 0, 0.8189], ["Br", "8j", 0.1117, 0.2572, 0.2511]], "relaxed_in": "r²SCAN+U (U = 1 eV on Np)", "before_relaxation": {"source": "a calculated one, made by putting other elements into a structure from the Materials Project or the Crystallography Open Database and relaxing it with the learned potential PET-OMat", "space_group": "C2/m", "cell": {"a": 12.489, "b": 7.944, "c": 6.159, "beta": 92.58}, "sites": [["Rb", "4i", 0.3471, 0, 0.2451], ["Np", "2a", 0, 0, 0], ["O", "4i", 0.107, 0, 0.8179], ["Br", "8j", 0.109, 0.256, 0.2417]]}}, "values": {"formation_energy_eV_per_atom": -2.095, "energy_above_hull_meV_per_atom": 40, "band_gap_eV": 1.82, "gap_is_direct": true, "least_direct_gap_eV": 1.82, "density_g_per_cm3": 4.42, "volume_Å3_per_atom": 31.74, "magnetic_order": "antiferromagnetic", "kind_of_order_is_decided_in_this_method": false, "net_moment_μB_per_formula_unit": 0.0, "band_gap_with_spin_orbit_eV": 1.56, "dimensions_of_bonding": 3, "is_polar": false, "nearest_neighbours_Å": {"Np–O": 1.74, "Np–Br": 2.83, "Rb–Br": 3.54}, "neighbours": {"Rb": "8 Br at 3.54 to 3.71 Å [RbBr₈ cube]", "Np": "2 O at 1.74 Å (180° apart) and 4 Br at 2.83 Å [NpO₂Br₄ octahedron, uneven bonds]", "O": "1 Np at 1.74 Å", "Br": "1 Np at 2.83 Å and 4 Rb at 3.54 to 3.71 Å"}, "shortest_distances_of_other_pairs_Å": {"Rb–O": 3.78}, "lowest_mixture_of_other_formulas": [{"formula": "RbBr3", "space_group": "Pnma", "share_of_atoms": 0.444, "formation_energy_eV_per_atom": -1.064, "structure_is_by_analogy": true}, {"formula": "NpO2", "space_group": "Fm-3m", "share_of_atoms": 0.333, "formation_energy_eV_per_atom": -3.662, "structure_is_from": "the Materials Project"}, {"formula": "RbBr", "space_group": "Fm-3m", "share_of_atoms": 0.222, "formation_energy_eV_per_atom": -1.989, "structure_is_from": "the Materials Project"}], "energy_above_that_mixture_meV_per_atom": 40}, "notes_on_the_results": {"notes": ["The lowest orders that were compared lie within 1 meV per magnetic atom of each other, so in this method the crystal would order only below about 10 K, if at all, unless other pairs of spins couple more strongly.", "Another structure of this formula, one built by analogy with a form of Cs₂UO₂Br₄, in space group P2_1/c, lies 11 meV per atom below the crystal. That structure has a formation energy of −2.106 eV per atom and 32.3 Å³ per atom, and is listed with 18 atoms in its primitive cell. On its own mesh of k-points, that structure's gap is 1.8 eV in r²SCAN+U (a full calculation may find another magnetic order, and a gap that differs by about 1 eV).", "The magnetic order is undecided, since the lowest states are too close to rank with confidence.", "The gap depends on the order: in r²SCAN+U and on the same k-points, another state, with a net moment of 1.0 μB per formula unit, has a gap that is 0.09 eV narrower.", "Occupations of the f shells' natural orbitals, out of 1 for each spin, with U = 1 eV on Np: Np, majority 1.00, 0.65, 0.31 × 2, 0.12 × 2, 0.04 and minority 0.62, 0.26 × 2, 0.08 × 2, 0.04, 0.00. These 5f orbitals are found without spin–orbit coupling, which would mix them, so the real states are combinations of them.", "The electrons with a U may settle in several states, and this is the lowest that a search found in this cell."]}, "run_times": {"relaxation_and_ground_state": ["The learned potential PET-OMat, first guess at the structure, which DFT may not use (9 atoms): 9 s on 4 vCPUs (AMD EPYC).", "r²SCAN+U single point, 13 runs: from 11 s (9 atoms, 24 k-points, light settings) to 41 s (9 atoms, 30 k-points, spin-polarised) on 4 vCPUs (Intel Xeon), summing to 6.0 min.", "r²SCAN+U single point, 6 runs (spin-polarised): from 7 s (18 atoms, 16 k-points, light settings) to 67 s (18 atoms, 90 k-points) on 16 vCPUs, summing to 2.7 min.", "r²SCAN+U search for the lowest filling of the orbitals, 2 runs (spin-polarised, light settings): 16 s (9 atoms, 9 k-points) and 38 s (18 atoms, 8 k-points) on 4 vCPUs (Intel Xeon).", "r²SCAN+U relaxation (9 atoms, 30 k-points, spin-polarised, 7 steps): 37 s on 16 vCPUs (Intel Xeon).", "r²SCAN+U single point with band energies, 4 runs (18 atoms, spin-polarised): from 25 s (12 k-points, bands at 12 k-points) to 1.7 min (90 k-points, bands at 30 k-points) on 16 vCPUs, summing to 5.0 min.", "r²SCAN+U+SOC single point with band energies, 2 runs (18 atoms, 12 k-points): 91 s (bands at 12 k-points) and 53 min (with a search for the band edges over many further k-points) on 16 vCPUs.", "Together these used 17 vCPU-hours."]}}